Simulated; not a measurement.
{"material": "amorphous Zn₄₄Si₃₀W₂₀In₆ oxide", "nominal_atomic_percent": {"In": 2.2, "O": 63.37, "Si": 10.99, "W": 7.33, "Zn": 16.12}, "how_its_cells_were_made": "The learned potential PET-MAD-S 1.6 cooled 6 melts of about 99 atoms (starting temperature 3100 to 4000 K) at 67 to 88 K/ps, with its pressure corrected to DFT's, to 45% of their starting temperature, and then to 300 K in a few ps. VASP, in r²SCAN+rVV10 without spin, then relaxed each glass's atoms and volume at 0 K. Springs kept the hot anions from pairing. So fast a quench leaves more disorder than a real glass has, and the composition may really crystallise or unmix.", "cell": "Number 2 of 6. One cell's values scatter about the glass's.", "atoms_in_the_cell": {"In": 2, "O": 65, "Si": 11, "W": 8, "Zn": 16}, "structure": {"method": "A learned potential's quench, last relaxed in r²SCAN+rVV10 by our DFT code.", "cubic_cell_side_angstrom": 11.087, "positions_angstrom": {"In": [[0.48, 10.14, 5.09], [7.84, 6.27, 7.73]], "O": [[0.93, 5.79, 4.94], [9.77, 9.32, 1.46], [2.17, 1.47, 0.2], [2.75, 3.07, 9.33], [3.84, 1.53, 4.75], [0.05, 4.19, 6.97], [1.5, 8.96, 3.59], [9.48, 0.14, 9.94], [5.04, 3.19, 8.12], [5.27, 3.8, 5.58], [5.34, 6.48, 4.03], [1.23, 4.89, 10.81], [8.63, 6.83, 0.74], [6.03, 7.58, 0.68], [2.7, 8.07, 1.41], [4.31, 4.83, 0.39], [2.34, 9.03, 8.59], [10.07, 7.04, 3.26], [2.82, 10.66, 2.05], [0.36, 2.93, 2.27], [1.98, 10.48, 6.34], [5.78, 8.92, 5.76], [4.5, 1.13, 9.97], [9.28, 10.77, 7.17], [7.84, 8.39, 7.73], [1.59, 10.04, 10.95], [4.21, 8.82, 3.45], [4.65, 2.24, 1.47], [0.21, 8.18, 6.1], [7.07, 2.95, 2.16], [3.04, 7.04, 10.28], [3.46, 4.03, 3.42], [9.69, 9.65, 4.26], [1.54, 5.89, 2.18], [8.64, 2.34, 8.76], [0.31, 0.43, 1.7], [0.21, 1.05, 4.31], [7.58, 9.19, 10.39], [2.88, 3.57, 6.75], [7.26, 0.5, 1.17], [9.44, 2.55, 5.55], [9.95, 8.72, 9.19], [6.61, 5.28, 1.56], [5.32, 8.18, 9.29], [0.41, 7.44, 11.02], [9.22, 1.45, 2.72], [5.93, 6.45, 6.82], [7.42, 8.43, 3.02], [0.84, 6.36, 8.05], [6.81, 5.88, 9.99], [0.36, 1.44, 7.11], [9.39, 6.24, 6.32], [9.3, 5.43, 9.18], [6.39, 3.21, 10.6], [6.96, 10.77, 8.53], [7.32, 4.26, 7.42], [8.95, 2.32, 0.31], [3.33, 7.31, 6.19], [6.6, 1.78, 6.76], [10.97, 2.61, 9.87], [1.52, 3.15, 4.81], [2.23, 0.54, 8.76], [4.32, 10.59, 7.62], [4.98, 9.85, 0.17], [3.73, 5.44, 8.43]], "Si": [[2.95, 1.53, 9.8], [2.86, 9.12, 2.68], [1.7, 0.08, 0.99], [3.56, 3.87, 8.18], [2.72, 10.43, 7.73], [6.14, 3.32, 6.88], [6.03, 8.79, 10.61], [8.08, 1.85, 1.64], [10.84, 1.49, 2.81], [9.55, 1.79, 9.97], [7.15, 6.32, 0.48]], "W": [[0.09, 2.66, 5.95], [9.18, 8.54, 2.95], [5.02, 7.33, 5.56], [3.58, 3.18, 4.99], [8.56, 9.86, 8.51], [5.6, 3.68, 1.01], [1.79, 6.47, 0.43], [0.06, 6.45, 6.39]], "Zn": [[5.48, 0.97, 8.25], [2.69, 7.09, 8.05], [0.9, 7.15, 3.54], [5.7, 9.23, 7.67], [8.49, 1.55, 6.93], [0.82, 3.08, 0.4], [5.61, 7.83, 2.64], [0.6, 9.22, 9.58], [7.78, 4.0, 9.41], [5.34, 0.62, 0.65], [4.82, 6.04, 9.92], [3.29, 9.05, 10.59], [10.95, 4.4, 8.93], [1.47, 4.27, 3.2], [9.67, 7.04, 10.27], [8.58, 10.39, 0.46]]}}, "density": {"method": "The volume that VASP's r²SCAN+rVV10 gave after the learned potential's quench.", "known_error": "It was 4% from the measured density (root mean square) in 45 oxide glasses and dense films.", "g_per_cm3": 4.99}, "thermal_conductivity": {"method": "Calculated by the harmonic theory of Allen and Feldman, in r²SCAN+rVV10 without spin, by our plane-wave PAW DFT code. That relaxed the cell's atoms again at its volume, to 0.003 eV/Å, and found its force constants by perturbation theory, at 500 eV and Γ. They were interpolated to 4×4×4 wavevectors, with the long-ranged forces of the Born charges. A mode's diffusivity sums its couplings to the others by the heat flux, and we gave that sum's delta function a Gaussian's standard deviation of 1.1 meV, which is four spacings of the lower half of the modes. The modes have Bose–Einstein statistics, and the structure is frozen at every temperature. Anharmonicity, the long free paths of sound waves, any electrons' heat and a film's interfaces are left out.", "known_error": "It usually reads low, and it failed its check on films. For about 55 bulk oxide glasses at room temperature, it gave a median 0.8 of the measured value, and 0.65 to 1.1 for eight in ten. About a quarter of those were measured as diffusivities, which we multiplied by our own heat capacities. For 19 oxide and nitride films the median was 0.8 too, but that range was 0.5 to 1.6, and it predicted the changes between one laboratory's films no better than assuming none. In–Zn and In–Ga–Zn oxides read 0.45 to 0.75, and no oxide of Hf or Zr could be checked. Other temperatures are nearly unchecked, and the cold values can be much lower still, as Si₃N₄'s was at 100 K.", "cautions": ["Some of these results are doubtful; see the notes after them."], "at_300_k_w_per_m_k": 0.556, "along_x_y_and_z_at_300_k_w_per_m_k": [0.558, 0.618, 0.493], "by_temperature_w_per_m_k": {"100 K": 0.333, "150 K": 0.424, "200 K": 0.484, "250 K": 0.525, "300 K": 0.556, "400 K": 0.598, "500 K": 0.624, "600 K": 0.64}, "notes_on_the_results": {"cautions": ["In this cell, some interpolated modes away from Γ are imaginary, and are left out."]}}, "dielectric_response": {"method": "Perturbation theory in r²SCAN+rVV10 by our DFT code, on a shifted 2×2×2 mesh, with the ions' part from the harmonic modes at Γ. One soft mode can dominate that part in a cell.", "known_error": "These weren't themselves checked against measurements. In 356 oxide cells both constants were a median 2% above those of a method in VASP, whose static constant erred by about 25% against measured oxides. That one was 1.6 to 1.8 times too high for five of nine films with much La or Zr, and only 0.4 to 0.6 of the four highest measured constants, those of Nb₂O₅, SrTa₂O₆, LaLuO₃ and a bismuth borate.", "electronic_dielectric_constant": 3.21, "static_dielectric_constant": 11.2, "mean_born_charges_e": {"In": 3.67, "O": -1.79, "Si": 3.25, "W": 4.74, "Zn": 2.21}}, "run_times": ["r²SCAN+rVV10 relaxation, perturbation theory with a field and Allen–Feldman sums in our DFT code (102 atoms): 767 s on 16 vCPUs (AMD EPYC)."]}